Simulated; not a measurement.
{"formula": "Ba6Pd2N", "space_group": "P2_1/c", "property": "electric field gradients and quadrupole couplings", "method": {"name": "r²SCAN", "program": "dft", "known_error": "In our tests on 74 crystals, none a known magnet or with a U, 83 quadrupole couplings lay typically 10% from the measured ones, but small ones can be far off, and in four salts with nearly degenerate d orbitals Fe's Mössbauer splittings were mostly 1.6 to 3 times too large."}, "notes": ["The gradients are for atoms at rest. Vzz is the tensor's principal value of largest size. A coupling is the size of eQVzz/h, for the isotope's tabulated quadrupole moment Q (Stone, IAEA, INDC(NDS)-0833, 2021). A site's number counts its element's sites in the structure's order.", "The gradients are those of the magnetic state, whose order, uneven filling of the orbitals or slight distortion can give a site a gradient or an asymmetry that the structure's symmetry forbids. Where it makes a site's atoms differ, the largest is given. An NQR line leaves out the hyperfine field of that order, which would split it."], "caution": "Some of these results are doubtful; see the notes after them.", "structure": {"cell": {"a": 7.521, "b": 8.359, "c": 13.187, "beta": 125}, "sites": [["Ba", "4e", 0.1108, 0.0421, 0.2345], ["Ba", "4e", 0.2177, 0.7041, 0.0608], ["Ba", "4e", 0.3641, 0.1574, 0.0655], ["Pd", "4e", 0.2925, 0.1067, 0.7514], ["N", "2a", 0, 0, 0]], "relaxed_in": "r²SCAN", "starting_structure": "a calculated one from the Alexandria database"}, "values": {"sites": {"Ba1": {"Vzz_1e21_V_per_m2": -12.1, "asymmetry": 0.64, "isotope": "137Ba", "quadrupole_coupling_size_MHz": 69.1, "highest_NQR_line_MHz": 36.9}, "Ba2": {"Vzz_1e21_V_per_m2": -15.0, "asymmetry": 0.62, "isotope": "137Ba", "quadrupole_coupling_size_MHz": 85.4, "highest_NQR_line_MHz": 45.3}, "Ba3": {"Vzz_1e21_V_per_m2": -13.9, "asymmetry": 0.36, "isotope": "137Ba", "quadrupole_coupling_size_MHz": 79.2, "highest_NQR_line_MHz": 40.4}, "Pd": {"Vzz_1e21_V_per_m2": null}, "N": {"Vzz_1e21_V_per_m2": 0.82, "asymmetry": 0.91, "Vzz_axis": "towards a neighbouring Ba", "isotope": "14N", "quadrupole_coupling_size_MHz": 0.404, "highest_NQR_line_MHz": 0.395}}}, "ground_state": {"method": "r²SCAN", "program": "dft", "energy_above_hull_meV_per_atom": 49, "magnetic_order": "ferromagnetic", "kind_of_order_is_decided_in_this_method": false}, "notes_on_the_results": {"notes": ["In 10²¹ V/m², Vzz comes out as +5.17 (asymmetry 0.60) at Pd. That isn't given as a value, since it's what is left of large parts that cancel, on which our codes have disagreed.", "At N, a coarser mesh of k-points changes the gradient by 9%.", "By Löwdin's projections, N's p orbital along the axis of Vzz holds 1.38 electrons, and the two across it 1.39 each on average. These counts move charge from anions to cations, so they compare only between sites with like neighbours, and to about 0.03 electron. In our tests an imbalance of under 0.2 electron followed the gradient poorly.", "At Ba1, Ba2 and Ba3, a coarser mesh of k-points may change the gradient by up to a quarter, or by 0.04 × 10²¹ V/m² where it is small.", "Where the asymmetry is near 1, Vzz's sign and axis say little.", "The remaining notes are on the crystal's structure and ground state.", "The magnetic order is undecided, since no order with opposed spins was tried. DFT often gives a metal weak moments that the real one lacks, so this one's may not be real."]}, "run_times": {"this_property": ["r²SCAN single point with electric field gradients, 2 runs (18 atoms, spin-polarised): 12 min (280 k-points) and 28 min (140 k-points) on 16 vCPUs.", "r²SCAN single point (18 atoms, 140 k-points, spin-polarised): 25 min on 16 vCPUs (AMD EPYC).", "Together these used 17 vCPU-hours."]}}